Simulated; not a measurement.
{"series": "added O, on diamond(100)-(2×1), with one H on each dimer atom", "what_changes": "the coverage", "about": "These values are gathered from the members' own records, and the series may have further members that aren't given here. A pair of members is compared in the methods that have both. The methods disagree on it if two put it in opposite orders, each by more than any stated margin, and it's otherwise too close to tell if one is within that margin. Signs are counted likewise. A percentage is null where the mean size is within the margin. Agreement between methods doesn't show that they're right.", "quantities": [{"quantity": "the mean energy of 1/2 O₂(g) → O(surface), in eV", "methods_and_checks": ["r²SCAN+rVV10, on the lowest structures that a search on learned potentials and DFT's relaxations found. A mean or a change counts from the starting surface. RPBE, rev-vdW-DF2 and HSE06 are single points on the r²SCAN+rVV10 structures and lattice, and of those only rev-vdW-DF2 has dispersion. The cell keeps the untreated lattice, so a modified layer can be strained. Energies have no zero-point, thermal or spin–orbit terms, and none is a barrier. Against measurements, r²SCAN+rVV10 overbound atoms on metals by a mean 12% of their bonds (28% for halogens), where RPBE erred by 5%, and its shifts of levels were off by 38%. Both missed our marks. No binding energy was checked on a semiconductor."], "members": [{"member": "1.0 per nm², or 1/16 for each (1×1) cell of the unreconstructed face", "note": "Back bonds broken in the cell: 1. Added atoms that lie beneath a neighbour: 0.", "r²SCAN+rVV10": -1.76, "RPBE": -1.1, "rev-vdW-DF2": -1.68, "HSE06": -1.58}, {"member": "2.0 per nm², or 1/8 for each (1×1) cell of the unreconstructed face", "note": "Back bonds broken in the cell: 1. Added atoms that lie beneath a neighbour: 0.", "r²SCAN+rVV10": -1.79, "RPBE": -1.24, "rev-vdW-DF2": -1.74, "HSE06": -1.65}, {"member": "7.9 per nm², or 1/2 for each (1×1) cell of the unreconstructed face", "note": "The added atoms lie on the surface, and break none of its back bonds.", "r²SCAN+rVV10": -1.87, "RPBE": -1.41, "rev-vdW-DF2": -1.85, "HSE06": -1.78}, {"member": "15.8 per nm², or 1 for each (1×1) cell of the unreconstructed face", "note": "The added atoms lie on the surface, and break none of its back bonds.", "r²SCAN+rVV10": -1.71, "RPBE": -1.19, "rev-vdW-DF2": -1.68, "HSE06": -1.59}], "agreement": {"margin": 0.03, "all methods": {"on_each_member's_sign": {"agree": 4, "disagree": 0}, "on_each_pair's_order": {"agree": 4, "disagree": 1, "too_close_to_tell": 1}}, "RPBE against r²SCAN+rVV10": {"on_each_member's_sign": {"agree": 4, "disagree": 0}, "on_each_pair's_order": {"agree": 4, "disagree": 1, "too_close_to_tell": 1}, "mean_difference": 0.548, "mean_absolute_difference_as_percent_of_the_mean_size": 30.7, "mean_absolute_difference_in_changes_between_members_as_percent_of_their_mean_size": 123.5}, "rev-vdW-DF2 against r²SCAN+rVV10": {"on_each_member's_sign": {"agree": 4, "disagree": 0}, "on_each_pair's_order": {"agree": 4, "disagree": 0, "too_close_to_tell": 2}, "mean_difference": 0.045, "mean_absolute_difference_as_percent_of_the_mean_size": 2.5, "mean_absolute_difference_in_changes_between_members_as_percent_of_their_mean_size": 39.2}, "HSE06 against r²SCAN+rVV10": {"on_each_member's_sign": {"agree": 4, "disagree": 0}, "on_each_pair's_order": {"agree": 4, "disagree": 0, "too_close_to_tell": 2}, "mean_difference": 0.133, "mean_absolute_difference_as_percent_of_the_mean_size": 7.4, "mean_absolute_difference_in_changes_between_members_as_percent_of_their_mean_size": 56.9}}}, {"quantity": "the rise of the vacuum level over the slab's inside, in eV", "methods_and_checks": [{"for": ["1.0 per nm², or 1/16 for each (1×1) cell of the unreconstructed face", "2.0 per nm², or 1/8 for each (1×1) cell of the unreconstructed face"], "about": "r²SCAN+rVV10, on the lowest structures that a search on learned potentials and DFT's relaxations found. A mean or a change counts from the starting surface. RPBE, rev-vdW-DF2 and HSE06 are single points on the r²SCAN+rVV10 structures and lattice, and of those only rev-vdW-DF2 has dispersion. The cell keeps the untreated lattice, so a modified layer can be strained. Energies have no zero-point, thermal or spin–orbit terms, and none is a barrier. Against measurements, r²SCAN+rVV10 overbound atoms on metals by a mean 12% of their bonds (28% for halogens), where RPBE erred by 5%, and its shifts of levels were off by 38%. Both missed our marks. No binding energy was checked on a semiconductor. A rebuilt layer's shift of levels depends on the structure that its search ended in, which all the methods share. In 76 such layers a second search moved it by a mean 22% (0.24 eV) in r²SCAN+rVV10, and by up to 2 eV, with a change of sign. It moved 78 plain overlayers' shifts by a mean 4%, and seven of those by 0.05 to 0.5 eV."}, {"for": ["7.9 per nm², or 1/2 for each (1×1) cell of the unreconstructed face", "15.8 per nm², or 1 for each (1×1) cell of the unreconstructed face"], "about": "r²SCAN+rVV10, on the lowest structures that a search on learned potentials and DFT's relaxations found. A mean or a change counts from the starting surface. RPBE, rev-vdW-DF2 and HSE06 are single points on the r²SCAN+rVV10 structures and lattice, and of those only rev-vdW-DF2 has dispersion. The cell keeps the untreated lattice, so a modified layer can be strained. Energies have no zero-point, thermal or spin–orbit terms, and none is a barrier. Against measurements, r²SCAN+rVV10 overbound atoms on metals by a mean 12% of their bonds (28% for halogens), where RPBE erred by 5%, and its shifts of levels were off by 38%. Both missed our marks. No binding energy was checked on a semiconductor."}], "members": [{"member": "1.0 per nm², or 1/16 for each (1×1) cell of the unreconstructed face", "r²SCAN+rVV10": 0.25, "RPBE": 0.24, "rev-vdW-DF2": 0.24, "HSE06": 0.27}, {"member": "2.0 per nm², or 1/8 for each (1×1) cell of the unreconstructed face", "r²SCAN+rVV10": 0.32, "RPBE": 0.3, "rev-vdW-DF2": 0.31, "HSE06": 0.34}, {"member": "7.9 per nm², or 1/2 for each (1×1) cell of the unreconstructed face", "r²SCAN+rVV10": 0.97, "RPBE": 0.93, "rev-vdW-DF2": 0.95, "HSE06": 1.05}, {"member": "15.8 per nm², or 1 for each (1×1) cell of the unreconstructed face", "r²SCAN+rVV10": 2.17, "RPBE": 2.07, "rev-vdW-DF2": 2.12, "HSE06": 2.33}], "agreement": {"margin": 0.03, "all methods": {"on_each_member's_sign": {"agree": 4, "disagree": 0}, "on_each_pair's_order": {"agree": 6, "disagree": 0}}, "RPBE against r²SCAN+rVV10": {"on_each_member's_sign": {"agree": 4, "disagree": 0}, "on_each_pair's_order": {"agree": 6, "disagree": 0}, "mean_difference": -0.0425, "mean_absolute_difference_as_percent_of_the_mean_size": 4.6, "mean_absolute_difference_in_changes_between_members_as_percent_of_their_mean_size": 4.5}, "rev-vdW-DF2 against r²SCAN+rVV10": {"on_each_member's_sign": {"agree": 4, "disagree": 0}, "on_each_pair's_order": {"agree": 6, "disagree": 0}, "mean_difference": -0.0225, "mean_absolute_difference_as_percent_of_the_mean_size": 2.4, "mean_absolute_difference_in_changes_between_members_as_percent_of_their_mean_size": 2.0}, "HSE06 against r²SCAN+rVV10": {"on_each_member's_sign": {"agree": 4, "disagree": 0}, "on_each_pair's_order": {"agree": 6, "disagree": 0}, "mean_difference": 0.07, "mean_absolute_difference_as_percent_of_the_mean_size": 7.5, "mean_absolute_difference_in_changes_between_members_as_percent_of_their_mean_size": 7.5}}}, {"quantity": "the energy to take off CH(g), in eV", "methods_and_checks": ["r²SCAN+rVV10. Each value is one local removal from the lowest structure that a search found, with ligands from within 5 Å. What stays behind was only relaxed, so a value is an upper bound, and can jump by several eV between members with the atom that was within reach and how well its hole heals. All the methods share those structures, so their agreement doesn't make such a jump a trend in etching. None has been checked against a measurement. RPBE, rev-vdW-DF2 and HSE06 are single points on the r²SCAN+rVV10 structures and lattice, and of those only rev-vdW-DF2 has dispersion. The cell keeps the untreated lattice, so a modified layer can be strained. Energies have no zero-point, thermal or spin–orbit terms, and none is a barrier."], "members": [{"member": "1.0 per nm², or 1/16 for each (1×1) cell of the unreconstructed face", "note": "Bonds cut: 2 C–C and 1 C–O. It had 1 of its 1 ligand already.", "r²SCAN+rVV10": 8.35, "RPBE": 7.71, "rev-vdW-DF2": 8.47, "HSE06": 8.48}, {"member": "2.0 per nm², or 1/8 for each (1×1) cell of the unreconstructed face", "note": "Bonds cut: 3 C–C, 1 C–O and 1 O–H. It had none of its 1 ligand, and took 1 from other atoms.", "r²SCAN+rVV10": 8.31, "RPBE": 7.9, "rev-vdW-DF2": 8.49, "HSE06": 8.5}], "agreement": {"margin": 0.03, "all methods": {"on_each_member's_sign": {"agree": 2, "disagree": 0}, "on_each_pair's_order": {"agree": 0, "disagree": 1}}, "RPBE against r²SCAN+rVV10": {"on_each_member's_sign": {"agree": 2, "disagree": 0}, "on_each_pair's_order": {"agree": 0, "disagree": 1}, "mean_difference": -0.525, "mean_absolute_difference_as_percent_of_the_mean_size": 6.3, "mean_absolute_difference_in_changes_between_members_as_percent_of_their_mean_size": 575.0}, "rev-vdW-DF2 against r²SCAN+rVV10": {"on_each_member's_sign": {"agree": 2, "disagree": 0}, "on_each_pair's_order": {"agree": 0, "disagree": 0, "too_close_to_tell": 1}, "mean_difference": 0.15, "mean_absolute_difference_as_percent_of_the_mean_size": 1.8, "mean_absolute_difference_in_changes_between_members_as_percent_of_their_mean_size": 150.0}, "HSE06 against r²SCAN+rVV10": {"on_each_member's_sign": {"agree": 2, "disagree": 0}, "on_each_pair's_order": {"agree": 0, "disagree": 0, "too_close_to_tell": 1}, "mean_difference": 0.16, "mean_absolute_difference_as_percent_of_the_mean_size": 1.9, "mean_absolute_difference_in_changes_between_members_as_percent_of_their_mean_size": 150.0}}}, {"quantity": "the energy to take off CO(g), in eV", "methods_and_checks": ["r²SCAN+rVV10. Each value is one local removal from the lowest structure that a search found, with ligands from within 5 Å. What stays behind was only relaxed, so a value is an upper bound, and can jump by several eV between members with the atom that was within reach and how well its hole heals. All the methods share those structures, so their agreement doesn't make such a jump a trend in etching. None has been checked against a measurement. RPBE, rev-vdW-DF2 and HSE06 are single points on the r²SCAN+rVV10 structures and lattice, and of those only rev-vdW-DF2 has dispersion. The cell keeps the untreated lattice, so a modified layer can be strained. Energies have no zero-point, thermal or spin–orbit terms, and none is a barrier."], "members": [{"member": "1.0 per nm², or 1/16 for each (1×1) cell of the unreconstructed face", "note": "Bonds cut: 2 C–C, 1 C–H and 1 C–O. It had 1 of its 1 ligand already. With the rest in its lowest known form it would be 3.61 eV in r²SCAN+rVV10.", "r²SCAN+rVV10": 4.24, "RPBE": 3.36, "rev-vdW-DF2": 4.39, "HSE06": 4.26}, {"member": "2.0 per nm², or 1/8 for each (1×1) cell of the unreconstructed face", "note": "Bonds cut: 3 C–C and 1 O–H. It had 1 of its 1 ligand already.", "r²SCAN+rVV10": 3.59, "RPBE": 2.59, "rev-vdW-DF2": 3.38, "HSE06": 3.73}, {"member": "7.9 per nm², or 1/2 for each (1×1) cell of the unreconstructed face", "note": "Bonds cut: 3 C–C and 1 O–H. It had 1 of its 1 ligand already.", "r²SCAN+rVV10": 4.42, "RPBE": 3.57, "rev-vdW-DF2": 4.54, "HSE06": 4.46}, {"member": "15.8 per nm², or 1 for each (1×1) cell of the unreconstructed face", "note": "Bonds cut: 3 C–C and 1 O–H. It had 1 of its 1 ligand already.", "r²SCAN+rVV10": 5.27, "RPBE": 3.39, "rev-vdW-DF2": 4.87, "HSE06": 5.35}], "agreement": {"margin": 0.03, "all methods": {"on_each_member's_sign": {"agree": 4, "disagree": 0}, "on_each_pair's_order": {"agree": 4, "disagree": 1, "too_close_to_tell": 1}}, "RPBE against r²SCAN+rVV10": {"on_each_member's_sign": {"agree": 4, "disagree": 0}, "on_each_pair's_order": {"agree": 4, "disagree": 1, "too_close_to_tell": 1}, "mean_difference": -1.15, "mean_absolute_difference_as_percent_of_the_mean_size": 26.3, "mean_absolute_difference_in_changes_between_members_as_percent_of_their_mean_size": 61.5}, "rev-vdW-DF2 against r²SCAN+rVV10": {"on_each_member's_sign": {"agree": 4, "disagree": 0}, "on_each_pair's_order": {"agree": 6, "disagree": 0}, "mean_difference": -0.085, "mean_absolute_difference_as_percent_of_the_mean_size": 5.0, "mean_absolute_difference_in_changes_between_members_as_percent_of_their_mean_size": 37.9}, "HSE06 against r²SCAN+rVV10": {"on_each_member's_sign": {"agree": 4, "disagree": 0}, "on_each_pair's_order": {"agree": 6, "disagree": 0}, "mean_difference": 0.07, "mean_absolute_difference_as_percent_of_the_mean_size": 1.6, "mean_absolute_difference_in_changes_between_members_as_percent_of_their_mean_size": 7.7}}}, {"quantity": "the energy to take off CO₂(g), in eV", "methods_and_checks": ["r²SCAN+rVV10. Each value is one local removal from the lowest structure that a search found, with ligands from within 5 Å. What stays behind was only relaxed, so a value is an upper bound, and can jump by several eV between members with the atom that was within reach and how well its hole heals. All the methods share those structures, so their agreement doesn't make such a jump a trend in etching. None has been checked against a measurement. RPBE, rev-vdW-DF2 and HSE06 are single points on the r²SCAN+rVV10 structures and lattice, and of those only rev-vdW-DF2 has dispersion. The cell keeps the untreated lattice, so a modified layer can be strained. Energies have no zero-point, thermal or spin–orbit terms, and none is a barrier."], "members": [{"member": "2.0 per nm², or 1/8 for each (1×1) cell of the unreconstructed face", "note": "Bonds cut: 3 C–C, 2 C–O and 1 O–H. It had 1 of its 2 ligands, and took 1 from other atoms.", "r²SCAN+rVV10": 2.2, "RPBE": 0.73, "rev-vdW-DF2": 1.96, "HSE06": 2.23}, {"member": "7.9 per nm², or 1/2 for each (1×1) cell of the unreconstructed face", "note": "Bonds cut: 3 C–C, 2 O–H and 1 C–O. It had 1 of its 2 ligands, and took 1 from other atoms.", "r²SCAN+rVV10": 2.44, "RPBE": 1.17, "rev-vdW-DF2": 2.33, "HSE06": 2.61}, {"member": "15.8 per nm², or 1 for each (1×1) cell of the unreconstructed face", "note": "Bonds cut: 3 C–C, 1 C–O and 2 O–H. It had 1 of its 2 ligands, and took 1 from other atoms.", "r²SCAN+rVV10": 2.85, "RPBE": 1.12, "rev-vdW-DF2": 2.53, "HSE06": 2.97}], "agreement": {"margin": 0.03, "all methods": {"on_each_member's_sign": {"agree": 3, "disagree": 0}, "on_each_pair's_order": {"agree": 2, "disagree": 1}}, "RPBE against r²SCAN+rVV10": {"on_each_member's_sign": {"agree": 3, "disagree": 0}, "on_each_pair's_order": {"agree": 2, "disagree": 1}, "mean_difference": -1.49, "mean_absolute_difference_as_percent_of_the_mean_size": 59.7, "mean_absolute_difference_in_changes_between_members_as_percent_of_their_mean_size": 70.8}, "rev-vdW-DF2 against r²SCAN+rVV10": {"on_each_member's_sign": {"agree": 3, "disagree": 0}, "on_each_pair's_order": {"agree": 3, "disagree": 0}, "mean_difference": -0.223, "mean_absolute_difference_as_percent_of_the_mean_size": 8.9, "mean_absolute_difference_in_changes_between_members_as_percent_of_their_mean_size": 32.3}, "HSE06 against r²SCAN+rVV10": {"on_each_member's_sign": {"agree": 3, "disagree": 0}, "on_each_pair's_order": {"agree": 3, "disagree": 0}, "mean_difference": 0.107, "mean_absolute_difference_as_percent_of_the_mean_size": 4.3, "mean_absolute_difference_in_changes_between_members_as_percent_of_their_mean_size": 21.5}}}, {"quantity": "the energy to take off C(g), in eV", "methods_and_checks": ["r²SCAN+rVV10. Each value is one local removal from the lowest structure that a search found, with ligands from within 5 Å. What stays behind was only relaxed, so a value is an upper bound, and can jump by several eV between members with the atom that was within reach and how well its hole heals. All the methods share those structures, so their agreement doesn't make such a jump a trend in etching. None has been checked against a measurement. RPBE, rev-vdW-DF2 and HSE06 are single points on the r²SCAN+rVV10 structures and lattice, and of those only rev-vdW-DF2 has dispersion. The cell keeps the untreated lattice, so a modified layer can be strained. Energies have no zero-point, thermal or spin–orbit terms, and none is a barrier."], "members": [{"member": "7.9 per nm², or 1/2 for each (1×1) cell of the unreconstructed face", "note": "Bonds cut: 3 C–C and 1 C–O.", "r²SCAN+rVV10": 10.16, "RPBE": 9.1, "rev-vdW-DF2": 10.14, "HSE06": 10.53}, {"member": "15.8 per nm², or 1 for each (1×1) cell of the unreconstructed face", "note": "Bonds cut: 3 C–C and 1 C–O.", "r²SCAN+rVV10": 9.64, "RPBE": 9.16, "rev-vdW-DF2": 9.69, "HSE06": 9.87}], "agreement": {"margin": 0.03, "all methods": {"on_each_member's_sign": {"agree": 2, "disagree": 0}, "on_each_pair's_order": {"agree": 0, "disagree": 1}}, "RPBE against r²SCAN+rVV10": {"on_each_member's_sign": {"agree": 2, "disagree": 0}, "on_each_pair's_order": {"agree": 0, "disagree": 1}, "mean_difference": -0.77, "mean_absolute_difference_as_percent_of_the_mean_size": 7.8, "mean_absolute_difference_in_changes_between_members_as_percent_of_their_mean_size": 111.5}, "rev-vdW-DF2 against r²SCAN+rVV10": {"on_each_member's_sign": {"agree": 2, "disagree": 0}, "on_each_pair's_order": {"agree": 1, "disagree": 0}, "mean_difference": 0.015, "mean_absolute_difference_as_percent_of_the_mean_size": 0.4, "mean_absolute_difference_in_changes_between_members_as_percent_of_their_mean_size": 13.5}, "HSE06 against r²SCAN+rVV10": {"on_each_member's_sign": {"agree": 2, "disagree": 0}, "on_each_pair's_order": {"agree": 1, "disagree": 0}, "mean_difference": 0.3, "mean_absolute_difference_as_percent_of_the_mean_size": 3.0, "mean_absolute_difference_in_changes_between_members_as_percent_of_their_mean_size": 26.9}}}]}